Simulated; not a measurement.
{"formula": "Ce2NCl3", "space_group": "Ibam", "property": "electric field gradients and quadrupole couplings", "method": {"name": "r²SCAN+U (U = 1 eV on Ce)", "program": "dft", "known_error": "In our tests on 74 crystals, none a known magnet or with a U, 83 quadrupole couplings lay typically 10% from the measured ones, but small ones can be far off, and in four salts with nearly degenerate d orbitals Fe's Mössbauer splittings were mostly 1.6 to 3 times too large."}, "notes": ["The gradients are for atoms at rest. Vzz is the tensor's principal value of largest size. A coupling is the size of eQVzz/h, for the isotope's tabulated quadrupole moment Q (Stone, IAEA, INDC(NDS)-0833, 2021). A site's number counts its element's sites in the structure's order.", "Spin–orbit coupling is left out, which can move the gradients at and beside Ce. In our tests it moved some heavy elements' by next to nothing, and Bi's in Bi₂Se₃ by over half.", "The gradients are those of the magnetic state, whose order, uneven filling of the orbitals or slight distortion can give a site a gradient or an asymmetry that the structure's symmetry forbids. Where it makes a site's atoms differ, the largest is given. An NQR line leaves out the hyperfine field of that order, which would split it.", "The remaining notes are on the crystal's structure and ground state.", "In our tests on UO₂, CeO₂ and CeF₃, the gap in r²SCAN+U was about 1 to 3 eV too narrow (against the measured gaps in Chen and Kaltsoyannis, J. Phys. Chem. C 126, 11426, 2022; Lukens et al., Chemical Science, 2023; and Itoh et al., Journal of Luminescence, 2009).", "r²SCAN+U can choose the wrong magnetic order, or give one to a crystal that really has none."], "caution": "Some of these results are doubtful; see the notes after them.", "structure": {"cell": {"a": 6.892, "b": 13.721, "c": 6.112}, "sites": [["Ce", "8j", 0.1756, 0.0935, 0], ["N", "4a", 0, 0, 0.25], ["Cl", "4b", 0.5, 0, 0.25], ["Cl", "8j", 0.1851, 0.8021, 0]], "relaxed_in": "r²SCAN+U (U = 1 eV on Ce)", "starting_structure": "a measured one from the Crystallography Open Database"}, "values": {"sites": {"Ce": {"Vzz_1e21_V_per_m2": null}, "N": {"Vzz_1e21_V_per_m2": -0.6, "asymmetry": 0.23, "isotope": "14N", "quadrupole_coupling_size_MHz": 0.298, "highest_NQR_line_MHz": 0.241}, "Cl1": {"Vzz_1e21_V_per_m2": -5.55, "asymmetry": 0.83, "Vzz_axis": "along c (towards a neighbouring Cl)", "isotope": "35Cl", "quadrupole_coupling_size_MHz": 11.0, "highest_NQR_line_MHz": 6.08}, "Cl2": {"Vzz_1e21_V_per_m2": -2.81, "asymmetry": 0.81, "Vzz_axis": "at 70° to its shortest bond (to Ce)", "isotope": "35Cl", "quadrupole_coupling_size_MHz": 5.55, "highest_NQR_line_MHz": 3.07}}}, "ground_state": {"method": "r²SCAN+U", "program": "dft", "energy_above_hull_meV_per_atom": 0, "magnetic_order": "antiferromagnetic", "kind_of_order_is_decided_in_this_method": false}, "notes_on_the_results": {"notes": ["In 10²¹ V/m², Vzz comes out as −9.44 (asymmetry 0.83) at Ce. That isn't given as a value, since the f shell may be partly filled, and this calculation can't be relied on for which of its orbitals are filled.", "By Löwdin's projections, Cl1's p orbital along the axis of Vzz holds 1.85 electrons, and the two across it 1.80 each on average; Cl2's p orbital along the axis of Vzz holds 1.88 electrons, and the two across it 1.81 each on average. These counts move charge from anions to cations, so they compare only between sites with like neighbours, and to about 0.03 electron. In our tests an imbalance of under 0.2 electron followed the gradient poorly.", "Where the asymmetry is near 1, Vzz's sign and axis say little.", "The remaining notes are on the crystal's structure and ground state.", "The magnetic order is undecided, since the lowest states are too close to rank with confidence.", "The gap depends on the order: in r²SCAN+U and on the same k-points, another state, with a net moment of 1.0 μB per formula unit, has a gap that is 0.13 eV narrower.", "The electrons with a U may settle in several states, and this is the lowest that a search found in this cell."]}, "run_times": {"this_property": ["r²SCAN+U single point with electric field gradients (12 atoms, 128 k-points, spin-polarised): 2.6 min on 4 vCPUs (AMD EPYC).", "r²SCAN+U single point (12 atoms, 128 k-points, spin-polarised): 3.0 min on 4 vCPUs (AMD EPYC).", "Together these used 22 vCPU-minutes."]}}